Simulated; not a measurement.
{"formula": "Ba3Al2Sn3", "space_group": "Cmcm", "property": "electric field gradients and quadrupole couplings", "method": {"name": "r²SCAN", "program": "dft", "known_error": "In our tests on 74 crystals, 83 quadrupole couplings of various elements lay typically 10% from the measured ones, and within 25% four times in five, though small ones can be far off."}, "notes": ["The gradients are for atoms at rest. Vzz is the tensor's principal value of largest size. A coupling is the size of eQVzz/h, for the isotope's tabulated quadrupole moment Q (Stone, IAEA, INDC(NDS)-0833, 2021). A site's number counts its element's sites in the structure's order.", "Spin–orbit coupling is left out, which can move the gradients at and beside Sn. In our tests it moved some heavy elements' by next to nothing, and Bi's in Bi₂Se₃ by over half.", "At Ba1, Ba2, Sn1 and Sn2, a coarser mesh of k-points may change the gradient by up to a quarter, or by 0.04 × 10²¹ V/m² where it is small."], "values": {"sites": {"Ba1": {"Vzz_1e21_V_per_m2": -6.86, "asymmetry": 0.76, "isotope": "137Ba", "quadrupole_coupling_size_MHz": 39.1, "highest_NQR_line_MHz": 21.4}, "Ba2": {"Vzz_1e21_V_per_m2": 6.16, "asymmetry": 0.76, "isotope": "137Ba", "quadrupole_coupling_size_MHz": 35.2, "highest_NQR_line_MHz": 19.2}, "Al": {"Vzz_1e21_V_per_m2": 0.57, "asymmetry": 0.01, "Vzz_axis": "at 79° to its shortest bond (to Sn)", "isotope": "27Al", "quadrupole_coupling_size_MHz": 2.02, "highest_NQR_line_MHz": 0.607}, "Sn1": {"Vzz_1e21_V_per_m2": -17.5, "asymmetry": 0.13}, "Sn2": {"Vzz_1e21_V_per_m2": 7.33, "asymmetry": 0.77}}}, "structure": {"cell": {"a": 4.905, "b": 13.201, "c": 16.386}, "sites": [["Ba", "4c", 0, 0.1495, 0.25], ["Ba", "8f", 0, 0.431, 0.1037], ["Al", "8f", 0, 0.264, 0.6], ["Sn", "4c", 0, 0.8486, 0.25], ["Sn", "8f", 0, 0.1505, 0.0452]], "relaxed_in": "r²SCAN", "starting_structure": "a calculated one from the Alexandria database"}, "ground_state": {"method": "r²SCAN", "program": "dft", "energy_above_hull_meV_per_atom": 35, "magnetic_order": "none"}, "notes_on_the_results": {"notes": ["Among the atoms of Al, Vzz lies along 2 different directions.", "By Löwdin's projections, Al's p orbital along the axis of Vzz holds 0.69 electrons, and the two across it 0.70 each on average. These counts move charge from anions to cations, so they compare only between sites with like neighbours, and to about 0.03 electron. In our tests an imbalance of under 0.2 electron followed the gradient poorly."]}, "run_times": {"this_property": ["r²SCAN single point with electric field gradients, 2 runs (16 atoms): 15 s (160 k-points) and 29 s (450 k-points) on 16 vCPUs (AMD EPYC).", "r²SCAN single point (16 atoms, 160 k-points): 17 s on 16 vCPUs (AMD EPYC).", "Together these used 16 vCPU-minutes."]}}